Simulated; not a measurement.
{"material": "amorphous Si₅₈Y₃₇Al₅ oxynitride with 44% N", "nominal_atomic_percent": {"Al": 2.03, "N": 26.17, "O": 33.3, "Si": 23.51, "Y": 15.0}, "how_its_cells_were_made": "The learned potential PET-MAD-S 1.6 cooled 6 melts of about 99 atoms (starting temperature 3800 to 4300 K) at 84 to 94 K/ps, with its pressure corrected to DFT's, to 45% of their starting temperature, and then to 300 K in a few ps. VASP, in r²SCAN+rVV10 without spin, then relaxed each glass's atoms and volume at 0 K. Springs kept the hot anions from pairing. So fast a quench leaves more disorder than a real glass has, and the composition may really crystallise or unmix.", "cell": "Number 3 of 6. One cell's values scatter about the glass's.", "atoms_in_the_cell": {"Al": 2, "N": 27, "O": 33, "Si": 24, "Y": 15}, "structure": {"method": "A learned potential's quench, last relaxed in r²SCAN+rVV10 by our DFT code.", "cubic_cell_side_angstrom": 10.804, "positions_angstrom": {"Al": [[7.45, 5.1, 6.14], [5.41, 9.01, 2.56]], "N": [[7.53, 1.1, 10.12], [7.11, 1.61, 7.27], [5.84, 3.4, 9.41], [3.1, 1.95, 2.82], [5.08, 0.98, 9.08], [3.58, 6.72, 7.98], [10.04, 8.39, 4.69], [3.38, 2.5, 0.05], [10.09, 0.0, 0.09], [4.36, 6.27, 10.7], [1.36, 3.85, 1.47], [2.92, 10.76, 0.82], [4.72, 10.56, 6.63], [5.24, 7.99, 5.87], [3.73, 5.62, 5.51], [0.76, 6.14, 5.69], [9.6, 7.66, 7.42], [0.41, 10.39, 6.42], [9.03, 1.13, 5.42], [5.45, 1.69, 1.09], [1.03, 8.81, 0.95], [8.47, 6.13, 9.36], [2.27, 4.23, 4.11], [9.96, 6.35, 0.77], [3.83, 8.28, 1.83], [7.81, 6.75, 5.26], [7.66, 3.6, 5.13]], "O": [[0.18, 5.88, 8.58], [0.69, 9.01, 8.95], [3.13, 8.65, 10.03], [7.72, 9.14, 6.08], [8.31, 9.54, 9.23], [10.23, 5.9, 3.43], [5.93, 5.57, 7.12], [7.53, 5.18, 0.81], [8.95, 3.68, 2.62], [4.45, 9.92, 4.01], [0.83, 2.21, 10.18], [0.39, 2.05, 6.79], [6.64, 1.3, 4.42], [6.06, 7.18, 2.06], [2.67, 8.84, 5.77], [2.38, 0.84, 5.22], [1.39, 7.61, 3.44], [9.12, 8.85, 1.72], [8.0, 1.21, 1.97], [10.58, 10.68, 2.76], [6.85, 8.84, 3.73], [3.92, 5.66, 2.55], [5.63, 7.99, 9.08], [0.38, 2.44, 3.42], [9.03, 4.84, 7.05], [9.64, 0.86, 8.34], [6.36, 10.04, 1.44], [2.06, 4.35, 9.56], [5.05, 3.73, 3.93], [2.51, 0.8, 7.93], [1.9, 4.12, 6.93], [4.19, 2.43, 6.84], [9.57, 3.78, 10.38]], "Si": [[6.83, 0.68, 0.91], [1.93, 3.3, 10.79], [1.54, 0.83, 6.56], [2.04, 5.07, 5.62], [3.89, 4.84, 3.96], [4.18, 9.37, 5.56], [4.63, 6.57, 6.63], [9.48, 6.11, 8.01], [4.18, 1.0, 7.62], [10.01, 0.75, 6.72], [6.62, 1.93, 8.78], [4.11, 7.46, 9.47], [1.82, 3.04, 2.94], [3.64, 1.35, 1.37], [8.99, 5.25, 10.78], [4.56, 6.78, 1.5], [2.75, 9.1, 0.84], [8.92, 0.18, 9.67], [7.56, 1.97, 5.7], [8.99, 7.97, 5.94], [4.92, 2.28, 10.33], [0.21, 7.01, 4.37], [6.75, 8.08, 5.16], [10.47, 9.75, 1.41]], "Y": [[10.1, 2.33, 1.32], [6.94, 3.12, 2.89], [0.2, 3.66, 8.49], [9.91, 3.85, 4.52], [8.38, 6.86, 2.36], [8.44, 10.51, 3.67], [1.25, 7.85, 7.31], [1.11, 6.25, 1.69], [3.69, 4.27, 8.1], [6.43, 9.72, 8.04], [1.26, 9.8, 4.24], [1.42, 10.79, 9.85], [6.36, 5.65, 9.74], [4.39, 1.57, 4.67], [9.87, 8.07, 9.96]]}}, "density": {"method": "The volume that VASP's r²SCAN+rVV10 gave after the learned potential's quench.", "known_error": "It was 4% from the measured density (root mean square) in 45 oxide glasses and dense films.", "g_per_cm3": 3.91}, "thermal_conductivity": {"method": "Calculated by the harmonic theory of Allen and Feldman, in r²SCAN+rVV10 without spin, by our plane-wave PAW DFT code. That relaxed the cell's atoms again at its volume, to 0.003 eV/Å, and found its force constants by perturbation theory, at 500 eV and Γ. They were interpolated to 4×4×4 wavevectors, with the long-ranged forces of the Born charges. A mode's diffusivity sums its couplings to the others by the heat flux, and we gave that sum's delta function a Gaussian's standard deviation of 1.4 meV, which is four spacings of the lower half of the modes. The modes have Bose–Einstein statistics, and the structure is frozen at every temperature. Anharmonicity, the long free paths of sound waves, any electrons' heat and a film's interfaces are left out.", "known_error": "It usually reads low, and it failed its check on films. For about 55 bulk oxide glasses at room temperature, it gave a median 0.8 of the measured value, and 0.65 to 1.1 for eight in ten. About a quarter of those were measured as diffusivities, which we multiplied by our own heat capacities. For 19 oxide and nitride films the median was 0.8 too, but that range was 0.5 to 1.6, and it predicted the changes between one laboratory's films no better than assuming none. In–Zn and In–Ga–Zn oxides read 0.45 to 0.75, and no oxide of Hf or Zr could be checked. Other temperatures are nearly unchecked, and the cold values can be much lower still, as Si₃N₄'s was at 100 K.", "at_300_k_w_per_m_k": 0.884, "along_x_y_and_z_at_300_k_w_per_m_k": [0.942, 0.756, 0.955], "by_temperature_w_per_m_k": {"100 K": 0.411, "150 K": 0.59, "200 K": 0.721, "250 K": 0.815, "300 K": 0.884, "400 K": 0.975, "500 K": 1.03, "600 K": 1.06}}, "dielectric_response": {"method": "Perturbation theory in r²SCAN+rVV10 by our DFT code, on a shifted 2×2×2 mesh, with the ions' part from the harmonic modes at Γ. One soft mode can dominate that part in a cell.", "known_error": "These weren't themselves checked against measurements. In 356 oxide cells both constants were a median 2% above those of a method in VASP, whose static constant erred by about 25% against measured oxides. That one was 1.6 to 1.8 times too high for five of nine films with much La or Zr, and only 0.4 to 0.6 of the four highest measured constants, those of Nb₂O₅, SrTa₂O₆, LaLuO₃ and a bismuth borate.", "electronic_dielectric_constant": 3.78, "static_dielectric_constant": 12.7, "mean_born_charges_e": {"Al": 2.97, "N": -2.45, "O": -2.13, "Si": 3.09, "Y": 3.76}}, "run_times": ["r²SCAN+rVV10 relaxation, perturbation theory with a field and Allen–Feldman sums in our DFT code (101 atoms): 471 s on 16 vCPUs (AMD EPYC)."]}